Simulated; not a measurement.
{"formula": "Ba3In2Ga2", "space_group": "Immm", "property": "relaxed structure and formation energy", "method": {"name": "r²SCAN", "program": "dft", "known_error": "On alloys and other crystals with few anions or none in our tests, it missed measured formation enthalpies by 0.05 eV per atom and volumes by 1.5% on average. Its competing phases and elements may have used any of our builds. Put on one zero, their energies agreed within 0.13 meV per atom in nine of ten, but about one magnetic run in fifty ended in another state."}, "notes": ["A learned potential took the relaxation's first steps, and DFT finished it. No distortion of lower symmetry was looked for, except any that an order of spins or orbitals brings, so the crystal may be unstable against one.", "The hull is built from a list of measured and predicted phases of these elements, in the same method. Most of those were relaxed by a learned potential and then loosely by DFT, which in a few left the potential's cell as it was.", "A label such as Ba1 counts that element's sites, in the structure's order.", "The formation energy is relative to bcc Ba, tetragonal In and α-Ga.", "Our list of phases has no other structure of this formula, so none was compared."], "caution": "Some of these results are doubtful; see the notes after them.", "values": {"formation_energy_eV_per_atom": -0.547, "energy_above_hull_meV_per_atom": 32, "cohesive_energy_eV_per_atom": 2.92, "band_gap_eV": 0.0, "states_at_fermi_level_per_eV_per_atom": 0.19, "unenhanced_sommerfeld_coefficient_mJ_per_K2_per_mol_of_atoms": 0.46, "density_g_per_cm3": 5.11, "volume_Å3_per_atom": 36.26, "magnetic_order": "antiferromagnetic", "kind_of_order_is_decided_in_this_method": true, "net_moment_μB_per_formula_unit": 0.0, "dimensions_of_bonding": 3, "is_polar": false, "nearest_neighbours_Å": {"Ga–Ga": 2.53, "In–Ga": 2.83, "Ba–Ga": 3.59}, "neighbours": {"Ba1": "8 Ga at 3.67 Å and 4 In at 3.75 Å", "Ba2": "2 Ga at 3.59 Å, 5 In (4 at 3.61 and 1 at 4.03 Å) and 6 Ba (2 at 4.53 and 4 at 4.55 Å)", "In": "2 Ga at 2.83 Å (115° apart) and 7 Ba (4 at 3.61, 2 at 3.75 and 1 at 4.03 Å)", "Ga": "1 Ga at 2.53 Å, 2 In at 2.83 Å and 6 Ba (2 at 3.59 and 4 at 3.67 Å)"}, "lowest_mixture_of_other_formulas": [{"formula": "BaIn", "space_group": "Cmcm", "share_of_atoms": 0.571, "formation_energy_eV_per_atom": -0.579, "structure_is_from": "the Materials Project"}, {"formula": "BaGa2", "space_group": "P6/mmm", "share_of_atoms": 0.429, "formation_energy_eV_per_atom": -0.577, "structure_is_from": "the Materials Project"}], "energy_above_that_mixture_meV_per_atom": 32}, "structure": {"cell": {"a": 4.761, "b": 4.995, "c": 21.343}, "sites": [["Ba", "2a", 0, 0, 0], ["Ba", "4j", 0.5, 0, 0.1804], ["In", "4j", 0.5, 0, 0.3692], ["Ga", "4i", 0, 0, 0.4407]], "relaxed_in": "r²SCAN", "before_relaxation": {"source": "a calculated one from the Alexandria database", "space_group": "Immm", "cell": {"a": 4.688, "b": 5.222, "c": 21.059}, "sites": [["Ba", "2a", 0, 0, 0], ["Ba", "4j", 0.5, 0, 0.1818], ["In", "4j", 0.5, 0, 0.368], ["Ga", "4i", 0, 0, 0.44]]}}, "notes_on_the_results": {"notes": ["The states at the Fermi level are averaged over about 0.1 eV. Its bands overlap so little that this average may be what gives it most of them, so they and the Sommerfeld coefficient are only rough.", "Only some starts reach its moments, and DFT often gives such a metal moments that the real one lacks, so this one's may not be real.", "Any gap is under 0.05 eV, as the valence and conduction bands touch or nearly do."]}, "run_times": {"relaxation_and_ground_state": ["The learned potential PET-MAD, first guess at the structure, which DFT may not use (7 atoms): 13 s on 4 vCPUs (Intel Xeon).", "r²SCAN single point, 7 runs (7 atoms): from 11 s (128 k-points, light settings) to 46 s (128 k-points, spin-polarised, light settings) on 4 vCPUs, summing to 2.6 min.", "r²SCAN single point, 4 runs (14 atoms, spin-polarised, light settings): from 12 s (64 k-points) to 18 s (120 k-points) on 16 vCPUs (AMD EPYC), summing to 62 s.", "r²SCAN relaxation, 5 runs (spin-polarised): from 20 s (7 atoms, 160 k-points, 6 steps) to 41 s (14 atoms, 240 k-points, 2 steps) on 16 vCPUs (AMD EPYC), summing to 2.6 min.", "r²SCAN single point with band energies, 3 runs (14 atoms, 240 k-points, spin-polarised): from 47 s (bands at 57 k-points) to 73 s (bands at 157 k-points) on 16 vCPUs (AMD EPYC), summing to 2.9 min.", "Together these used 1.9 vCPU-hours."]}}